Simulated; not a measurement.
{"formula": "Cs5H2F3", "space_group": "C2/m", "property": "Bader charges", "method": {"name": "r²SCAN+rVV10, with Bader's analysis of the density", "program": "our DFT code", "known_error": "In our tests on over 100 crystals, our DFT code's and VASP's mean charges of an element differed by 0.01 e in the median, and by about 0.3 e at most, in perchlorates, where our DFT code's match a calculation with all the electrons."}, "notes": ["A Bader charge is not an oxidation state: in a salt it's usually smaller, and in an alloy it also counts how the atoms share the space.", "Our own script averages the atoms' charges, and gives any maximum of the density on a bond between two like atoms of a non-metal or metalloid to those atoms.", "The remaining notes are on the crystal's structure and ground state.", "The gap in r²SCAN+rVV10 is typically 20 to 30% too narrow, by our tests."], "structure": {"cell": {"a": 15.539, "b": 4.211, "c": 11.045, "beta": 126.08}, "sites": [["Cs", "2a", 0, 0, 0], ["Cs", "4i", 0.0935, 0, 0.4154], ["Cs", "4i", 0.299, 0, 0.1941], ["H", "4i", 0.3327, 0, 0.7334], ["F", "2d", 0, 0.5, 0.5], ["F", "4i", 0.1135, 0, 0.8721]], "relaxed_in": "r²SCAN+rVV10", "starting_structure": "a calculated one from the Alexandria database"}, "values": {"mean_charges_e": {"Cs": 0.84, "H": -0.77, "F": -0.88}, "mean_basin_volumes_Å3": {"Cs": 38.0, "H": 21.8, "F": 18.2}}, "ground_state": {"method": "r²SCAN+rVV10", "program": "our DFT code", "energy_above_hull_meV_per_atom": 34, "magnetic_order": "none"}, "run_times": {"this_property": ["Our DFT code, r²SCAN+rVV10 single point with Bader charges (10 atoms, 135 k-points): 13 s on 16 vCPUs (Intel Xeon)."]}}